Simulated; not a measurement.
{"formula": "Ba2MgWO6", "space_group": "Fm-3m", "property": "point defect", "of": {"defect": "O vacancy"}, "method": {"name": "HSE06 supercell at one k-point, with the atoms held where r²SCAN left them after a search in PBEsol, and corrected for its size, with a higher spin's energy counted from its closed shell's by a second code", "program": "VASP 6.6.1, with our DFT code for the band gap and the permittivities, our DFT code for the energy of a higher spin against its closed shell, and pydefect 0.10.1 for the correction", "known_error": "Seven anion vacancies' levels were 0.5 eV from measured ones on average. None of those checks against measurement had a state whose energy was counted from its closed shell's by a second code, as one is here."}, "notes": ["Charges from +2 to 0 were calculated, in a supercell of 60 atoms whose images lie 9.9 Å apart. There, at one mean-value k-point, away from Γ, VASP relaxed six defect structures with PBEsol, and then, with r²SCAN, the best at each charge that the defect held. A relaxation stops, often at its first step in the second functional, once it is predicted to gain under 4 meV more in the first or 8 meV in the second, and that gain is counted. One that runs out of steps may have up to 50 meV left. The size correction (after Kumagai and Oba) uses a static permittivity of 21.", "In such a compound of W, HSE06's gap may be too wide as well as too narrow, and the levels' depths err with it.", "The remaining notes are on the crystal's structure and ground state.", "In a wide-gap oxide of Ti, V, Nb, Ta, Mo or W, the gap in r²SCAN is typically 0 to 15% below the measured edge of absorption, by our tests."], "caution": "Some of these results are doubtful; see the notes after them.", "values": {"host_band_gap_eV": 4.32, "stable_charges": [2, 1, 0], "further_charges_may_be_stable": true, "transition_levels": [{"charges": "+2/+1", "above_valence_band_eV": 3.24, "below_conduction_band_eV": 1.08}, {"charges": "+1/0", "above_valence_band_eV": 3.72, "below_conduction_band_eV": 0.6}]}, "structure": {"cell": {"a": 8.113}, "sites": [["Ba", "8c", 0.25, 0.25, 0.25], ["Mg", "4a", 0, 0, 0], ["W", "4b", 0.5, 0.5, 0.5], ["O", "24e", 0.262, 0, 0]], "relaxed_in": "r²SCAN", "starting_structure": "a measured one from the Crystallography Open Database"}, "ground_state": {"method": "r²SCAN", "program": "our DFT code", "energy_above_hull_meV_per_atom": 0, "magnetic_order": "none"}, "notes_on_the_results": {"notes": ["VASP then ran HSE06 on three of the defect's structures and on the perfect cell, with the atoms held. Those are the states that were stable in r²SCAN or might become so, and the hybrid hasn't tested any other charge. The valence-band top is the perfect cell's highest level, moved by r²SCAN's step from its k-point to the true top, and the gap of 4.3 eV is HSE06's by our DFT code. These values leave out spin–orbit coupling, which narrows the ground state's gap by 0.03 eV.", "As the Fermi level rises through the gap, the defect's charge goes from +2 to +1, then 0. (+2/+1) lies 3.24 eV above the valence-band top and 1.08 eV below the conduction-band bottom. (+1/0) lies 3.72 eV above the valence-band top and 0.60 eV below the conduction-band bottom. No negative state was found to be stable in the gap.", "At a charge of +2, its nearest W (at first 1.93 Å away) moves about 0.25 Å outwards, and its nearest Mg (at first 2.13 Å away) moves about 0.2 Å outwards. At a charge of +1, with one unpaired electron and 48% of the atoms' spin on one W, its nearest W (at first 1.93 Å away) moves about 0.15 Å outwards, and its nearest Mg (at first 2.13 Å away) moves about 0.15 Å outwards. At a charge of 0, with two unpaired electrons and 52% of the atoms' spin on one W, its nearest W (at first 1.93 Å away) moves about 0.05 Å outwards, and its nearest Mg (at first 2.13 Å away) moves about 0.15 Å outwards.", "Where a closed shell's last filled and first empty orbitals lay close in energy and were at least partly localised, our DFT code relaxed it in r²SCAN both without spin and as a triplet. For the charge of 0, where they lay 0.61 eV apart, the triplet was then relaxed in VASP too, and there it lies 0.17 eV lower than the closed shell, and so takes its place. Our DFT code then ran HSE06 on both spins, each held at its own structure in r²SCAN. The higher spin's energy is VASP's for the closed shell plus our DFT code's difference, and its atoms' spins are our DFT code's, by Hirshfeld's partition. In HSE06 the triplet at 0 is 0.26 eV lower than the closed shell, and takes its place. No state with opposed spins and no net moment was sought.", "No run was made at a negative charge, since the search stops where PBEsol shows no level of the defect's own for more electrons, so such a state isn't ruled out.", "Each charge's spin was chosen at a k-point that splits degenerate levels, and in PBEsol unless another came close there or a triplet was run as above, so a higher one may be the true one."]}, "run_times": {"this_property": ["Our DFT code, HSE06 single point (10 atoms, 4×4×4 k-mesh): 11 s on 16 vCPUs (AMD EPYC).", "Our DFT code, r²SCAN single point with band energies (10 atoms, 5×5×5 k-mesh, bands at 4 k-points): 7 s on 4 vCPUs (Intel Xeon Platinum 8488C).", "Our DFT code, r²SCAN DFPT Γ-point phonons, permittivity and Born charges with their ground state (10 atoms, 4×4×4 k-mesh, further k-points of its own for the field's response): 27 s on 4 vCPUs (AMD EPYC).", "pydefect, finite-size charge corrections, 7 runs: 2 to 3 s each on 4 vCPUs (AMD EPYC), summing to 15 s.", "Our DFT code, r²SCAN relaxation of a supercell's atoms, to compare its spins, 2 runs (59 atoms, 1 k-point): 47 s (3 steps) and 3.6 min (spin-polarised, 6 steps) on 4 vCPUs (Intel Xeon).", "Our DFT code, HSE06 single point of a supercell, to compare its spins, 2 runs (59 atoms, 1 k-point): 74 s and 2.6 min (spin-polarised) on 4 vCPUs (Intel Xeon).", "Its runs, timed or not, include those on the perfect crystal, and the semilocal search for the defect's structures."]}}